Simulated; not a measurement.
{"formula": "Sr2Al2O5", "space_group": "Ima2", "property": "point defect", "of": {"defect": "N on O's site", "site": ["O", "8c", 0.1414, 0.0489, 0.4858]}, "method": {"name": "HSE06 supercell at one k-point, with the atoms held where r²SCAN left them after a search in PBEsol, and corrected for its size", "program": "VASP 6.6.1, with our DFT code for the band gap and the permittivities, and pydefect 0.10.1 for the correction", "known_error": "Only two deep acceptors' levels were checked, which were 0.06 and 0.13 eV deeper than measured."}, "notes": ["Charges from +1 to −1 were calculated, in a supercell of 90 atoms whose images lie 11.4 Å apart. There, at one mean-value k-point, away from Γ, VASP relaxed twelve defect structures with PBEsol, and then, with r²SCAN, the best at each charge that the defect held. A relaxation stops, often at its first step in the second functional, once it is predicted to gain under 4 meV more in the first or 8 meV in the second, and that gain is counted. One that runs out of steps may have up to 50 meV left. The size correction (after Kumagai and Oba) uses a static permittivity of 11 to 21 by axis. Of three sites it is on the one that is lowest at a charge of −1, by 0.05 and 0.52 eV in PBEsol. Its other charges were started only there, and on another site its levels may differ.", "Each charge's spin was chosen at a k-point that splits degenerate levels, and in PBEsol unless another came close there, so a higher one may be the true one. Only the nearest neighbours are listed, so longer bonds may be left out.", "The remaining notes are on the crystal's structure and ground state.", "The gap in r²SCAN is typically 20 to 30% too narrow, by our tests."], "caution": "Some of these results are doubtful; see the notes after them.", "values": {"host_band_gap_eV": 4.57, "stable_charges": [1, 0, -1], "transition_levels": [{"charges": "+1/0", "above_valence_band_eV": 0.62, "below_conduction_band_eV": 3.95}, {"charges": "0/-1", "above_valence_band_eV": 1.88, "below_conduction_band_eV": 2.69}]}, "structure": {"cell": {"a": 14.867, "b": 5.547, "c": 5.423}, "sites": [["Sr", "8c", 0.1116, 0.0122, 0], ["Al", "4a", 0, 0, 0.4963], ["Al", "4b", 0.25, 0.572, 0.0237], ["O", "4b", 0.25, 0.6739, 0.33], ["O", "8c", 0.0072, 0.7478, 0.2474], ["O", "8c", 0.1414, 0.0489, 0.4858]], "relaxed_in": "r²SCAN", "starting_structure": "a calculated one from the Alexandria database"}, "ground_state": {"method": "r²SCAN", "program": "our DFT code", "energy_above_hull_meV_per_atom": 52, "magnetic_order": "none"}, "notes_on_the_results": {"notes": ["VASP then ran HSE06 on three of the defect's structures and on the perfect cell, with the atoms held. Those are the states that were stable in r²SCAN or might become so, and the hybrid hasn't tested any other charge. The valence-band top is the perfect cell's highest level, moved by r²SCAN's step from its k-point to the true top, and the gap of 4.6 eV is HSE06's by our DFT code.", "As the Fermi level rises through the gap, the defect's charge goes from +1 to 0, then −1. (+1/0) lies 0.62 eV above the valence-band top and 3.95 eV below the conduction-band bottom. (0/−1) lies 1.88 eV above the valence-band top and 2.69 eV below the conduction-band bottom.", "Counting from the valence-band top, the study from r²SCAN's energies, in the same gap, has (+1/0) at 0.81 eV; (0/−1) at 1.97 eV.", "At a charge of −1, it has 2 Al at 1.77 to 1.89 Å and 2 Sr at 2.47 to 2.66 Å, where O had 2 Al at 1.76 to 2.12 Å and 2 Sr at 2.48 to 2.68 Å. At a charge of 0, with one unpaired electron and 80% of the atoms' spin on one N, it has 2 Al at 1.85 to 2.06 Å and 2 Sr at 2.56 to 2.71 Å, where O had 2 Al at 1.76 to 2.12 Å and 2 Sr at 2.48 to 2.68 Å. At a charge of +1, with two unpaired electrons and 75% of the atoms' spin on one N, it has 2 Al at 1.94 to 2.12 Å and 3 Sr at 2.64 to 2.87 Å, where O had 2 Al at 1.76 to 2.12 Å and 3 Sr at 2.48 to 2.83 Å.", "HSE06 often makes so wide a gap too narrow, by a few tenths of an eV or, in the widest, by over 2 eV, so levels may lie further from one edge or both than is given, and one just inside the true gap may be missed."]}, "run_times": {"this_property": ["Our DFT code, r²SCAN single point (18 atoms, 36 k-points): 7 s on 4 vCPUs (AMD EPYC 9R45).", "Our DFT code, HSE06 single point (18 atoms, 32 k-points): 43 s on 16 vCPUs (Intel Xeon).", "Our DFT code, r²SCAN single point with band energies (18 atoms, 128 k-points, bands at 4 k-points): 37 s on 4 vCPUs (Intel Xeon Platinum 8259CL).", "Our DFT code, r²SCAN DFPT Γ-point phonons, permittivity and Born charges with their ground state (18 atoms, 36 k-points, further k-points of its own for the field's response): 77 s on 4 vCPUs (AMD EPYC).", "pydefect, finite-size charge corrections, 13 runs: 2 to 3 s each on 4 vCPUs, summing to 30 s.", "Its runs, timed or not, include those on the perfect crystal, and the semilocal search for the defect's structures."]}}